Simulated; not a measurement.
{"formula": "CePt2In", "space_group": "P6_3/mmc", "property": "Bader charges", "method": {"name": "r²SCAN, with Bader's analysis of the density", "program": "our DFT code", "known_error": "In our tests on over 100 crystals, our DFT code's and VASP's mean charges of an element differed by 0.01 e in the median, and by about 0.3 e at most, in perchlorates, where our DFT code's match a calculation with all the electrons."}, "notes": ["A Bader charge is not an oxidation state: in a salt it's usually smaller, and in an alloy it also counts how the atoms share the space.", "Our own script averages the atoms' charges, and gives any maximum of the density on a bond between two like atoms of a non-metal or metalloid to those atoms.", "Electrons between the atoms, as in an electride, count as an atom's unless the density has a maximum there.", "The values leave out spin–orbit coupling.", "The remaining notes are on the crystal's structure and ground state.", "r²SCAN leaves the 4f electron of trivalent Ce at the Fermi level, which can make an insulator a metal. A partly filled 4f shell has several states in r²SCAN, and a calculation can end in one that is up to 0.1 eV per atom above the lowest.", "r²SCAN can give a metal moments that are too large, or that the real one lacks, and can choose the wrong order."], "caution": "The crystal's structure or ground state is in some doubt; see the notes after the results.", "values": {"mean_charges_e": {"Ce": 1.63, "Pt": -1.11, "In": 0.6}, "mean_basin_volumes_Å3": {"Ce": 19.5, "Pt": 23.5, "In": 18.5}}, "structure": {"cell": {"a": 4.606, "c": 9.248}, "sites": [["Ce", "2c", "1/3", "2/3", 0.25], ["Pt", "4f", "1/3", "2/3", 0.5873], ["In", "2a", 0, 0, 0]], "relaxed_in": "r²SCAN", "starting_structure": "a calculated one from the Alexandria database"}, "ground_state": {"method": "r²SCAN", "program": "our DFT code", "energy_above_hull_meV_per_atom": 0, "magnetic_order": "ferromagnetic", "kind_of_order_is_decided_in_this_method": false}, "notes_on_the_results": {"notes": ["The remaining notes are on the crystal's structure and ground state.", "The magnetic order is undecided, since the lowest states are too close to rank with confidence."]}, "run_times": {"this_property": ["Our DFT code, r²SCAN single point with Bader charges (16 atoms, 432 k-points, spin-polarised): 12 min on 16 vCPUs (Intel Xeon)."]}}